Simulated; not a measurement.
{"formula": "RbAgCaCl4", "space_group": "P2_1/m", "property": "orbital make-up of the electronic states", "method": {"name": "r²SCAN+rVV10, with Löwdin's projections of the states", "program": "our DFT code", "known_error": "In our tests on 61 crystals, our DFT code and VASP agreed within 0.05 eV on a centre and 1 point on a share nine times in ten, but another choice of orbitals often changes a share by 10 to 60% of itself, and typically moves a centre by 0.1 eV, or by 0.3 for an early metal's d and 0.7 for a metal's p."}, "notes": ["Our DFT code projects the states on free atoms' orbitals, made orthogonal by Löwdin's method, and our own script averages over energy, so counts and shares are approximate.", "A shell's centre is the mean energy of the middle 80% of its filled states, over all its element's atoms, and its marks are the means around their 10% and 90% points. Its count includes its share of the bonds, so a formally empty shell has one too.", "Energies are from the valence-band top, and states are counted down to −12 eV, or −17 for Rb 4p and Cl 3p. A shell may have gaps between its marks, so its centre is a mean and needn't be a level. Weight in a distant band can pull a mark far out, and the centre too.", "The shares of the highest filled and the lowest empty state are means over any states that are degenerate with them. Those within 0.3 eV can differ, since a flatter band nearby can outweigh that state.", "The empty d shell of Ca is projected on for the shares, and not for the counts.", "The d shell of Ca is wide enough to take in part of the neighbours' states, so its weight in the filled states can be too high.", "These states are calculated without spin–orbit coupling, which would split Rb 4p.", "The remaining notes are on the crystal's structure and ground state.", "r²SCAN+rVV10 puts Cu's and Ag's filled d levels too high, so such a compound's gap is typically 1 to 2 eV too narrow, and can close."], "caution": "Some of these results are doubtful; see the notes after them.", "structure": {"cell": {"a": 6.835, "b": 6.89, "c": 8.274, "beta": 97.53}, "sites": [["Rb", "2e", 0.1854, 0.25, 0.0551], ["Ag", "2e", 0.3687, 0.25, 0.6803], ["Ca", "2e", 0.8219, 0.25, 0.5481], ["Cl", "2e", 0.4514, 0.25, 0.3914], ["Cl", "2e", 0.694, 0.25, 0.8584], ["Cl", "4f", 0.0917, 0.5068, 0.7052]], "relaxed_in": "r²SCAN+rVV10", "starting_structure": "a calculated one from the Alexandria database"}, "values": {"filled_shells": {"Rb 4p": {"electrons_per_atom": 6.0, "centre_eV": -9.4, "lower_mark_eV": -9.5, "upper_mark_eV": -9.3}, "Ag 4d": {"electrons_per_atom": 9.9, "centre_eV": -1.64, "lower_mark_eV": -3.2, "upper_mark_eV": -0.2}, "Cl 3p": {"electrons_per_atom": 5.7, "centre_eV": -2.1, "lower_mark_eV": -3.3, "upper_mark_eV": -0.5}}, "shares_within_0.3_eV_of_the_valence_band_top_percent": {"Cl 3p": 51, "Ag 4d": 46, "Ca 3d": 1, "the rest": 2}, "shares_within_0.3_eV_of_the_conduction_band_bottom_percent": {"Cl 3p": 9, "Ca 3d": 5, "the rest": 86}, "shares_of_the_highest_filled_state_percent": {"Cl 3p": 55, "Ag 4d": 44, "the rest": 1}, "shares_of_the_lowest_empty_state_percent": {"Cl 3p": 7, "Ca 3d": 4, "the rest": 89}}, "ground_state": {"method": "r²SCAN+rVV10", "program": "our DFT code", "energy_above_hull_meV_per_atom": 70, "magnetic_order": "none"}, "notes_on_the_results": {"notes": ["The highest energy at which Rb 4p holds most of the states is −9.32 eV, and the next band begins 5.45 eV above that.", "The rest of the states lies in shells that aren't named, such as most elements' outer s, or in no orbital, as between the atoms. At the conduction-band bottom it is so large that the named shells are a poor description. Most metals' empty p shells aren't projected on, so their neighbours' counts and shares take in part of that weight."]}, "run_times": {"this_property": ["Our DFT code, r²SCAN+rVV10 single point with density of states, 2 runs (14 atoms, 48 k-points, 448-point k-mesh for the density of states): 42 to 55 s each on 16 vCPUs (Intel Xeon).", "Of these, the runs added for the analysis of the shells (methods run: r²SCAN+rVV10) used 11 vCPU-minutes.", "Of these, the runs added for the analysis of the band edges (methods run: r²SCAN+rVV10) used 15 vCPU-minutes.", "A calculation may also rest on runs that weren't added for it."]}}